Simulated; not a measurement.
{"formula": "Ag3ClF4", "space_group": "Cc", "property": "effective masses", "method": {"name": "r²SCAN without spin–orbit coupling or phonons, as the bare bands' conductivity masses, averaged over each edge's carriers at 300 K", "program": "The DFT code and BoltzTraP2 26.3.1", "known_error": "We have no test on magnets, whose masses depend strongly on the functional."}, "notes": ["A carrier's mass is the harmonic mean over directions.", "The distance to the next band is the least at one k-point, among the states within 0.1 eV of the edge.", "A density-of-states mass is that of one band with both spins which would hold as many carriers.", "The moments are held in their order, which a real crystal may have lost at 300 K. Another order, even of nearly the same energy, can halve or double a heavy mass.", "Coordinates of k are in the reciprocal axes of the conventional cell.", "The remaining notes are on the crystal's structure and ground state.", "r²SCAN can choose the wrong magnetic order, or give one to a crystal that really has none."], "caution": "Some of these results are doubtful; see the notes after them.", "values": {"electron_mass_mₑ": 2.0, "electron_masses_by_direction_mₑ": {"along b": 1.1, "at 9° from the normal to the ab plane": 3.5, "at 9° from a": 3.9}, "electron_density_of_states_mass_mₑ": 3.2, "effective_density_of_conduction_states_at_300_K_per_cm3": 1.5e+20, "conduction_bottom_at": "near k = (0.19, 0.37, −0.24)", "distance_to_the_next_conduction_band_of_its_spin_eV": 0.04, "distance_to_the_conduction_bottom_of_the_other_spin_eV": 0.09, "hole_mass_mₑ": 1.8, "hole_masses_by_direction_mₑ": {"at 2° from [10−1]": 0.99, "along b": 2.0, "at 26° from the normal to the ab plane": 7.9}, "hole_density_of_states_mass_mₑ": 3.1, "effective_density_of_valence_states_at_300_K_per_cm3": 1.4e+20, "valence_top_at": "zone-boundary point k = (1, 0, 0)", "distance_to_the_next_valence_band_of_its_spin_eV": 0.0, "distance_to_the_valence_top_of_the_other_spin_eV": 0.05}, "structure": {"cell": {"a": 13.103, "b": 5.802, "c": 7.656, "beta": 111.77}, "sites": [["Ag", "4a", 0, -0.0014, 0], ["Ag", "4a", 0.1017, 0.4919, 0.2313], ["Ag", "4a", 0.3032, -0.0013, 0.1272], ["Cl", "4a", 0.3047, 0.2649, 0.8788], ["F", "4a", 0.0962, 0.317, 0.4779], ["F", "4a", 0.1832, 0.2031, 0.1797], ["F", "4a", 0.4176, 0.2116, 0.5692], ["F", "4a", 0.5159, 0.2871, 0.2694]], "relaxed_in": "r²SCAN", "starting_structure": "a calculated one from the Alexandria database"}, "ground_state": {"method": "r²SCAN", "program": "dft", "energy_above_hull_meV_per_atom": 16, "magnetic_order": "ferrimagnetic"}, "notes_on_the_results": {"notes": ["HSE06 puts the conduction bottom near k = (0, 0.44, 0), so the electrons' masses may differ from these.", "HSE06 puts the valence top near k = (1, 0.2, 0), so the holes' masses may differ from these.", "The gap of these bands, 0.13 eV, is well under HSE06's, 0.75, so their edges may be other states than the real ones, or have other shapes.", "The remaining notes are on the crystal's structure and ground state.", "The crystal's relaxation moved far from the starting structure.", "Without a U, the gap in r²SCAN of a compound with moments on an open d shell can be several times too narrow."]}, "run_times": {"this_property": ["r²SCAN single point with band energies, 6 runs (16 atoms, 240 k-points, spin-polarised): from 53 s (bands at 1 k-point) to 3.2 min (bands at 320 k-points) on 16 vCPUs (Intel Xeon), summing to 13 min.", "BoltzTraP2, band interpolation and Boltzmann transport (16 atoms, 10 bands, 583 irreducible k-points): 11 s on 4 vCPUs (AMD EPYC).", "Together these used 3.5 vCPU-hours."]}}